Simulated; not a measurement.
{"formula": "C7H7BrN2O", "space_group": "P-1", "property": "electric field gradients and quadrupole couplings", "method": {"name": "r²SCAN+rVV10", "program": "dft", "known_error": "In our tests on 74 crystals, 83 quadrupole couplings of various elements lay typically 10% from the measured ones, and within 25% four times in five, though small ones can be far off."}, "notes": ["The gradients are for atoms at rest. Vzz is the tensor's principal value of largest size. A coupling is the size of eQVzz/h, for the isotope's tabulated quadrupole moment Q (Stone, IAEA, INDC(NDS)-0833, 2021). A site's number counts its element's sites in the structure's order.", "Our tests had no ²H, and no ¹⁴N in a molecule. Where water or a CH₃, NH₃ or NH₄ group turns, a measured coupling is an average, and can be far smaller.", "The remaining notes are on the crystal's structure and ground state.", "In a crystal of molecules, the gap in r²SCAN+rVV10 was typically 35 to 45% narrower than by G₀W₀ in our tests."], "structure": {"cell": {"a": 7.115, "b": 7.655, "c": 8.207, "alpha": 66.23, "beta": 66.46, "gamma": 72.45}, "sites": [["C", "2i", 0.1271, 0.3328, 0.3037], ["C", "2i", 0.1711, 0.1795, 0.0685], ["C", "2i", 0.1773, 0.2365, 0.4868], ["C", "2i", 0.2293, 0.0115, 0.0244], ["C", "2i", 0.2594, 0.0068, 0.3484], ["C", "2i", 0.3065, 0.84, 0.1439], ["C", "2i", 0.3237, 0.8348, 0.3082], ["H", "2i", -0.0386, 0.3905, 0.3269], ["H", "2i", 0.1159, 0.3194, 0.9816], ["H", "2i", 0.2168, 0.016, 0.8958], ["H", "2i", 0.2176, 0.4479, 0.2066], ["H", "2i", 0.2901, 0.9318, 0.6124], ["H", "2i", 0.3582, 0.7094, 0.1053], ["H", "2i", 0.3859, 0.7042, 0.402], ["O", "2i", 0.1539, 0.3076, 0.6025], ["N", "2i", 0.188, 0.1732, 0.2285], ["N", "2i", 0.2524, 0.0436, 0.5001], ["Br", "2i", 0.3453, 0.6329, 0.8025]], "relaxed_in": "r²SCAN+rVV10", "starting_structure": "a measured one from the Crystallography Open Database"}, "values": {"sites": {"C1": {"Vzz_1e21_V_per_m2": 3.89, "asymmetry": 0.3}, "C2": {"Vzz_1e21_V_per_m2": -3.85, "asymmetry": 0.57}, "C3": {"Vzz_1e21_V_per_m2": 3.3, "asymmetry": 0.78}, "C4": {"Vzz_1e21_V_per_m2": 2.56, "asymmetry": 0.26}, "C5": {"Vzz_1e21_V_per_m2": -2.61, "asymmetry": 0.29}, "C6": {"Vzz_1e21_V_per_m2": 4.59, "asymmetry": 0.16}, "C7": {"Vzz_1e21_V_per_m2": 2.18, "asymmetry": 0.71}, "H1": {"Vzz_1e21_V_per_m2": 2.57, "asymmetry": 0.04, "isotope": "2H", "quadrupole_coupling_size_MHz": 0.178, "highest_NQR_line_MHz": 0.135}, "H2": {"Vzz_1e21_V_per_m2": 2.82, "asymmetry": 0.1, "isotope": "2H", "quadrupole_coupling_size_MHz": 0.195, "highest_NQR_line_MHz": 0.151}, "H3": {"Vzz_1e21_V_per_m2": 2.91, "asymmetry": 0.04, "isotope": "2H", "quadrupole_coupling_size_MHz": 0.201, "highest_NQR_line_MHz": 0.153}, "H4": {"Vzz_1e21_V_per_m2": 2.65, "asymmetry": 0.08, "isotope": "2H", "quadrupole_coupling_size_MHz": 0.183, "highest_NQR_line_MHz": 0.141}, "H5": {"Vzz_1e21_V_per_m2": 2.65, "asymmetry": 0.18, "isotope": "2H", "quadrupole_coupling_size_MHz": 0.183, "highest_NQR_line_MHz": 0.145}, "H6": {"Vzz_1e21_V_per_m2": 2.72, "asymmetry": 0.02, "isotope": "2H", "quadrupole_coupling_size_MHz": 0.188, "highest_NQR_line_MHz": 0.141}, "H7": {"Vzz_1e21_V_per_m2": 2.78, "asymmetry": 0.06, "isotope": "2H", "quadrupole_coupling_size_MHz": 0.192, "highest_NQR_line_MHz": 0.147}, "O": {"Vzz_1e21_V_per_m2": -14.9, "asymmetry": 0.08, "isotope": "17O", "quadrupole_coupling_size_MHz": 9.2, "highest_NQR_line_MHz": 2.76}, "N1": {"Vzz_1e21_V_per_m2": -4.16, "asymmetry": 0.1, "isotope": "14N", "quadrupole_coupling_size_MHz": 2.06, "highest_NQR_line_MHz": 1.59}, "N2": {"Vzz_1e21_V_per_m2": -6.2, "asymmetry": 0.45, "isotope": "14N", "quadrupole_coupling_size_MHz": 3.06, "highest_NQR_line_MHz": 2.64}, "Br": {"Vzz_1e21_V_per_m2": 4.79, "asymmetry": 0.6, "Vzz_axis": "at 13° to the line to its nearest atom, an H", "isotope": "79Br", "quadrupole_coupling_size_MHz": 35.7, "highest_NQR_line_MHz": 18.9}}}, "ground_state": {"method": "r²SCAN+rVV10", "program": "dft", "energy_above_hull_meV_per_atom": 216, "magnetic_order": "none"}, "notes_on_the_results": {"notes": ["By Löwdin's projections, Br's p orbital along the axis of Vzz holds 1.86 electrons, and the two across it 1.93 each on average. These counts move charge from anions to cations, so they compare only between sites with like neighbours, and to about 0.03 electron. In our tests an imbalance of under 0.2 electron followed the gradient poorly.", "The remaining notes are on the crystal's structure and ground state.", "Its volume ends 6% smaller than in the measured structure from which it began. The calculation leaves out thermal and zero-point expansion."]}, "run_times": {"this_property": ["r²SCAN+rVV10 single point with electric field gradients (36 atoms, 120 k-points): 28 s on 16 vCPUs (Intel Xeon).", "r²SCAN+rVV10 single point (36 atoms, 120 k-points): 45 s on 16 vCPUs (Intel Xeon).", "Together these used 19 vCPU-minutes."]}}